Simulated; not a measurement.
{"formula": "ZrOF2", "space_group": "Pnna", "property": "orbital make-up of the electronic states", "method": {"name": "r²SCAN, with Löwdin's projections of the states", "program": "our DFT code", "known_error": "In our tests on 61 crystals, our DFT code and VASP agreed within 0.05 eV on a centre and 1 point on a share nine times in ten, but another choice of orbitals often changes a share by 10 to 60% of itself, and typically moves a centre by 0.1 eV, or by 0.3 for an early metal's d and 0.7 for a metal's p."}, "notes": ["Our DFT code projects the states on free atoms' orbitals, made orthogonal by Löwdin's method, and our own script averages over energy, so counts and shares are approximate.", "A shell's centre is the mean energy of the middle 80% of its filled states, over all its element's atoms, and its marks are the means around their 10% and 90% points. Its count includes its share of the bonds, so a formally empty shell has one too.", "What a shell has below the lowest energy that is counted, as in the 2s bands of N, O and F, is left out, so its count can be short.", "Energies are from the valence-band top, and states are counted down to −12 eV. A shell may have gaps between its marks, so its centre is a mean and needn't be a level. Weight in a distant band can pull a mark far out, and the centre too.", "The shares of the highest filled and the lowest empty state are means over any states that are degenerate with them. Those within 0.3 eV can differ, since a flatter band nearby can outweigh that state.", "The rest of the states lies in shells that aren't named, such as most elements' outer s, or in no orbital, as between the atoms. Most metals' empty p shells aren't projected on, so their neighbours' counts and shares take in part of that weight.", "The remaining notes are on the crystal's structure and ground state.", "The gap of a halide in r²SCAN is typically 25 to 35% too narrow, by our tests."], "structure": {"cell": {"a": 5.49, "b": 5.653, "c": 9.247}, "sites": [["Zr", "4c", 0.25, 0, 0.1181], ["O", "4d", 0.1539, 0.25, 0.25], ["F", "8e", 0.0732, 0.173, 0.9324]], "relaxed_in": "r²SCAN", "starting_structure": "a calculated one from the Alexandria database"}, "values": {"filled_shells": {"Zr 4d": {"electrons_per_atom": 1.6, "centre_eV": -2.99, "lower_mark_eV": -4.6, "upper_mark_eV": -1.0}, "O 2p": {"electrons_per_atom": 4.8, "centre_eV": -1.25, "lower_mark_eV": -2.6, "upper_mark_eV": -0.4}, "F 2p": {"electrons_per_atom": 5.6, "centre_eV": -3.37, "lower_mark_eV": -4.5, "upper_mark_eV": -2.2}}, "shares_within_0.3_eV_of_the_valence_band_top_percent": {"O 2p": 94, "Zr 4d": 2, "F 2p": 2, "the rest": 1}, "shares_within_0.3_eV_of_the_conduction_band_bottom_percent": {"Zr 4d": 93, "F 2p": 5, "O 2p": 1, "the rest": 2}, "shares_of_the_highest_filled_state_percent": {"O 2p": 97, "F 2p": 2, "the rest": 1}, "shares_of_the_lowest_empty_state_percent": {"Zr 4d": 94, "F 2p": 2, "the rest": 4}}, "ground_state": {"method": "r²SCAN", "program": "our DFT code", "energy_above_hull_meV_per_atom": 123, "magnetic_order": "none"}, "notes_on_the_results": {"notes": ["The remaining notes are on the crystal's structure and ground state.", "Another structure of this formula, one from OQMD in space group Pca2_1, lies 78 meV per atom below the crystal."]}, "run_times": {"this_property": ["Our DFT code, r²SCAN single point with density of states (16 atoms, 75 k-points, 600-point k-mesh for the density of states): 22 s on 16 vCPUs (AMD EPYC)."]}}